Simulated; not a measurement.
{"formula": "SrHfF6", "space_group": "P2_1/c", "property": "band gap under pressure", "method": {"name": "r²SCAN, from cells of slightly less and more volume with the shape and atoms relaxed, at 0 K", "program": "dft", "known_error": "In our tests of r²SCAN on nine mostly stiff crystals without moments, the gap's dE/d ln V was on average 1.0 eV from the measured one and its dE/dP 7 meV per GPa, though a soft crystal's error per GPa can be many times that."}, "notes": ["The slopes leave out spin–orbit coupling, which can change them.", "The remaining notes are on the crystal's structure and ground state.", "A real form can lie above another if it is made at high pressure or temperature. DFT can also misrank two forms, as r²SCAN puts rutile above anatase, and hcp Co above bcc.", "The gap of a halide in r²SCAN is typically 25 to 35% too narrow, by our tests."], "caution": "Some of these results are doubtful; see the notes after them.", "structure": {"cell": {"a": 5.983, "b": 6.031, "c": 14.378, "beta": 99.05}, "sites": [["Sr", "4e", 0.1498, 0.0975, 0.1384], ["Hf", "4e", 0.3248, 0.1363, 0.4021], ["F", "4e", 0.1031, 0.6041, 0.911], ["F", "4e", 0.1079, 0.2115, 0.7935], ["F", "4e", 0.1347, 0.1383, 0.9619], ["F", "4e", 0.405, 0.4988, 0.7836], ["F", "4e", 0.4127, 0.1067, 0.5534], ["F", "4e", 0.4281, 0.644, 0.5916]], "relaxed_in": "r²SCAN", "starting_structure": "a measured one from the Crystallography Open Database"}, "values": {"gap_slope_with_pressure_meV_per_GPa": null, "gap_slope_with_log_volume_eV": null, "least_direct_gap_slope_with_log_volume_eV": -3.21, "hydrostatic_bulk_modulus_GPa": 50.0}, "ground_state": {"method": "r²SCAN", "program": "dft", "energy_above_hull_meV_per_atom": 15, "band_gap_eV": 8.12, "band_gap_with_spin_orbit_eV": 8.12, "magnetic_order": "none"}, "notes_on_the_results": {"notes": ["With 2% less and more volume (steps of 0.02 in ln V), and the shape and atoms relaxed, the pressure changes by +1.04 and −0.97 GPa, which is a bulk modulus of 50.0 GPa. Each 1% of volume changes a by 0.50%, b by 0.24% and c by 0.31%, and the angles too.", "The r²SCAN gap changes by +54 meV when squeezed and by −64 meV when stretched. Those make no single slope. The squeezed side alone gives a dE/d ln V of −2.71 eV and the stretched side −3.20, and neither counts as a result.", "The least direct gap changes by +62 meV when squeezed and by −66 meV when stretched, so its dE/d ln V is −3.21 eV and its dE/dP is 64.2 meV per GPa.", "The remaining notes are on the crystal's structure and ground state.", "The crystal lies 15 meV per atom above another structure of this formula, one from OQMD in space group Cmme."]}, "run_times": {"this_property": ["r²SCAN relaxation in a fixed cell, 9 runs (32 atoms, 80 k-points): from 18 s (3 steps) to 57 s (5 steps) on 16 vCPUs (AMD EPYC), summing to 6.0 min.", "r²SCAN single point with band energies, 3 runs (32 atoms, 24 k-points): from 19 s to 22 s (both of those: bands at 46 k-points) on 16 vCPUs (AMD EPYC), summing to 61 s.", "Together these used 1.9 vCPU-hours."]}}